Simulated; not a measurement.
{"formula": "Sr2Pt(OH)8", "space_group": "P2_1/c", "property": "point defect", "of": {"defect": "interstitial H"}, "method": {"name": "r²SCAN supercell at one k-point, searched from several starting structures in PBEsol, corrected for its size, and set against HSE06's band edges", "program": "VASP 6.6.1, with our DFT code for the band edges and the permittivity, and pydefect 0.10.1 for the correction"}, "notes": ["Charges from +1 to −1 were calculated, in a supercell of 114 atoms whose images lie 10.0 Å apart. There, at one mean-value k-point, away from Γ, VASP relaxed twelve defect structures with PBEsol, and then, with r²SCAN, the best at each charge that the defect held. A relaxation stops, often at its first step in the second functional, once it is predicted to gain under 4 meV more in the first or 8 meV in the second, and that gain is counted. One that runs out of steps may have up to 50 meV left. The size correction (after Kumagai and Oba) uses a static permittivity of 6.8 to 9.0 by axis.", "The band edges are HSE06's, by our DFT code, 4.6 eV apart. Aligned by the mean electrostatic potential, HSE06's valence-band top lies 1.00 eV below r²SCAN's, and its conduction-band bottom 0.54 eV above r²SCAN's, whose gap is 3.03 eV with the supercell's settings. These values leave out spin–orbit coupling, which narrows the ground state's gap by 0.02 eV. Unless it is said below, a deep level stays put while those edges move, so its depth changes by that edge's shift.", "Only its likeliest places were calculated, so a lower one may have been missed. Only the nearest neighbours are listed, so longer bonds may be left out.", "The remaining notes are on the crystal's structure and ground state.", "In our tests on compounds of Rh, Ir, Pd, Pt or Au with oxygen or a halogen, the gap in r²SCAN was typically 30 to 50% narrower than HSE06's, which may itself be too wide."], "caution": "Some of these results are doubtful; see the notes after them.", "values": {"stable_charges": null, "transition_levels": null, "formation_energy_with_fermi_level_at_valence_band_top_eV": null, "formation_energy_with_fermi_level_in_mid_gap_eV": null}, "structure": {"cell": {"a": 5.973, "b": 11.013, "c": 5.987, "beta": 113.07}, "sites": [["Sr", "4e", 0.2726, 0.1277, 0.6049], ["Pt", "2a", 0, 0, 0], ["O", "4e", 0.0173, 0.1691, 0.8747], ["O", "4e", 0.118, 0.5616, 0.2478], ["O", "4e", 0.3471, 0.0263, 0.2354], ["O", "4e", 0.4423, 0.7298, 0.4725], ["H", "4e", 0.1471, 0.6924, 0.734], ["H", "4e", 0.2398, 0.6253, 0.3354], ["H", "4e", 0.3643, 0.7396, 0.0751], ["H", "4e", 0.4106, 0.0872, 0.1586]], "relaxed_in": "r²SCAN", "starting_structure": "a calculated one from the Materials Project"}, "ground_state": {"method": "r²SCAN", "program": "our DFT code", "energy_above_hull_meV_per_atom": 0, "magnetic_order": "none"}, "notes_on_the_results": {"notes": ["The defect's levels aren't settled, since at a charge of +1, 0 and −1 a run didn't finish or didn't settle.", "The study goes on without counting those runs of the defect, so none of the numbers below is settled. As the Fermi level rises through the gap, the defect's charge goes from +1 to 0, then −1. (+1/0) lies 2.69 eV above the valence-band top and 1.88 eV below the conduction-band bottom: its electron traps itself on a single Pt (one with 6 O neighbours). That comes from the closed shell's own orbital, counted from the band edge, which avoids the self-interaction that spreads such a carrier. This level moves with that edge, so HSE06's shift is no part of its depth. (0/−1) isn't settled: it comes out 4.32 eV above the valence-band top and 0.25 eV below the conduction-band bottom, but would move towards the trapped electron's level by as much as that one is too deep. The crossing (+1/−1) doesn't depend on that, and lies 3.50 eV above the valence-band top.", "At a charge of +1, it has 1 O at 0.98 Å, and one H atom has moved 0.8 Å away from it. At a charge of −1, it has 2 H at 1.26 Å, and one O atom has moved 1.0 Å away from it. At a charge of 0 the defect has the trapped electron. 56% of its orbital is on one Pt, with 32% in all on two O nearby. The Pt's 6 bonds to O, of 2.02 to 2.05 Å, lengthen by between 0.02 and 0.27 Å.", "Formation energy, not settled: 1.09 eV with the Fermi level in mid-gap (−1.20 eV at the valence-band top and 1.24 eV at the conduction-band bottom), under the conditions of growth that favour the defect most, with a chemical potential, counted from the element at 0 K, of −0.93 eV for H, in equilibrium with elemental Pt, solid Sr(OH)₂·H₂O from the Materials Project and solid Sr(OH)₂·8H₂O from the Materials Project. Under the conditions that favour it least, it costs 0.20 eV more. Where the energy is below zero, the defect would form until it had moved the Fermi level. From H₂ gas at 1000 K and 1 bar, whatever else that would form, H⁺ costs −1.42 eV with the Fermi level at the valence-band top.", "At a charge of 0 the defect can capture a hole from the valence-band top, which frees 2.69 eV. Its luminescence isn't settled, since its levels aren't, so these numbers are only for information. The atoms then move, by 2.7 amu^½ Å in mass-weighted distance, and give 1.45 eV to phonons, so the emission peaks at 1.24 eV. Of that relaxation, 0.32 eV is the correction for the cell's size, mostly for the ions' polarisation beyond it. The motion and its forces are only those within the cell. By the forces that set off that motion, the phonons' mean energy is 65 meV, and so the Huang–Rhys factor is 22. That makes the band 0.72 eV wide at half its height in the cold, and 0.78 eV at 300 K. The two states' parabolas cross 0.26 eV up, which is the classical barrier to capture without light. Any error in HSE06's gap passes into these energies.", "At a charge of +1, 0 and −1 at least one starting structure didn't settle, or rearranged the whole cell, and is left out."], "on_the_method": {"known_error": "This sort of defect wasn't checked systematically, but donors' levels deeper than 0.1 eV were 0.4 eV from measured ones on average, and anion vacancies' 0.6 eV; formation energies were 0.5 eV off for Schottky and Frenkel pairs, nearly all in halides, and a like calculation of neutral oxygen vacancies was 0.8 eV off."}}, "run_times": {"this_property": ["Our DFT code, r²SCAN single point (38 atoms, 24 k-points): 15 s on 4 vCPUs (Intel Xeon).", "Our DFT code, HSE06 single point with band energies (38 atoms, 18 k-points, bands at 4 k-points): 2.6 min on 16 vCPUs (Intel Xeon).", "Our DFT code, r²SCAN single point with band energies (38 atoms, 60 k-points, bands at 4 k-points): 21 s on 16 vCPUs (Intel Xeon).", "Our DFT code, r²SCAN DFPT Γ-point phonons, permittivity and Born charges with their ground state (38 atoms, 24 k-points, further k-points of its own for the field's response): 82 s on 16 vCPUs (Intel Xeon).", "pydefect, finite-size charge corrections, 22 runs: 2 to 4 s each on 4 vCPUs, summing to 56 s.", "Its runs, timed or not, include those on the perfect crystal, and any on an element, but not those behind its hull of competing phases."]}}